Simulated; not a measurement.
{"formula": "Nb5Si", "space_group": "Cmmm", "property": "Bader charges", "method": {"name": "r²SCAN, with Bader's analysis of the density", "program": "our DFT code", "known_error": "In our tests on over 100 crystals, our DFT code's and VASP's mean charges of an element differed by 0.01 e in the median, and by about 0.3 e at most, in perchlorates, where our DFT code's match a calculation with all the electrons."}, "notes": ["Sites are numbered by element in the order of the structure's list, and are given only where an element's atoms differ by 0.05 e or more.", "A Bader charge is not an oxidation state: in a salt it's usually smaller, and in an alloy it also counts how the atoms share the space.", "Our own script averages the atoms' charges, and gives any maximum of the density on a bond between two like atoms of a non-metal or metalloid to those atoms.", "Electrons between the atoms, as in an electride, count as an atom's unless the density has a maximum there."], "values": {"mean_charges_e": {"Nb": 0.24, "Si": -1.18}, "charges_of_unlike_sites_e": {"Nb1": 0.41, "Nb2": 0.26, "Nb3": 0.13}, "mean_basin_volumes_Å3": {"Nb": 16.9, "Si": 18.9}}, "structure": {"cell": {"a": 4.37, "b": 13.571, "c": 3.481}, "sites": [["Nb", "2a", 0, 0, 0], ["Nb", "4i", 0, 0.3365, 0], ["Nb", "4j", 0, 0.1586, 0.5], ["Si", "2c", 0.5, 0, 0.5]], "relaxed_in": "r²SCAN", "starting_structure": "a calculated one from the Alexandria database"}, "ground_state": {"method": "r²SCAN", "program": "our DFT code", "energy_above_hull_meV_per_atom": 115, "magnetic_order": "none"}, "run_times": {"this_property": ["Our DFT code, r²SCAN single point with Bader charges (6 atoms, 864 k-points): 45 s on 4 vCPUs (AMD EPYC)."]}}